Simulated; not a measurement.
{"formula": "LiSrCrF6", "space_group": "P312", "property": "magnetic ordering temperature, exchange couplings and magnons", "method": {"name": "r²SCAN+U (U = 1 eV on Cr) fit to collinear orders' energies, with a classical Monte Carlo", "program": "The DFT code and UppASD 6.0.2", "known_error": "On oxides and fluorides with a U it was mostly too low, and came within a quarter of the measured ordering temperature for 7 of 9 in our first test but only 1 of 11 in a second, where it gave 0.1 to 2 times the measured one, and it was far too high for a ferromagnetic iodide."}, "notes": ["These values belong to the calculated collinear order, which may well not be the real one, and another order would have others.", "The couplings are from the energies of collinear orders, with the relaxed crystal held. 16 runs were made, in cells of up to 36 atoms. The k-meshes have 18 to 48 points.", "The Curie–Weiss temperature is much rougher than an ordering temperature, and can have the wrong sign where couplings compete.", "A coupling's neighbours are the number of such pairs that an atom of its first site has, on average.", "With the same couplings, quantum spins S would have mean-field and Curie–Weiss temperatures (S + 1)/S times as large as these classical ones.", "With a U the couplings and magnons may still be too strong. Classical spins order too low, which can hide that in the temperature.", "The remaining notes are on the crystal's structure and ground state.", "In our tests on five chlorides and bromides, the gap in r²SCAN with a U was up to 1.5 eV too narrow. We have tested no fluoride, whose gap may be several eV too narrow.", "r²SCAN+U can choose the wrong magnetic order, or give one to a crystal that really has none."], "caution": "The crystal's structure or ground state is in some doubt; see the notes after the results.", "structure": {"cell": {"a": 5.153, "c": 5.225}, "sites": [["Li", "1a", 0, 0, 0], ["Sr", "1d", "1/3", "2/3", 0.5], ["Cr", "1e", "2/3", "1/3", 0], ["F", "6l", 0.349, 0.0408, 0.2076]], "relaxed_in": "r²SCAN+U (U = 1 eV on Cr)", "starting_structure": "a calculated one from the Alexandria database"}, "values": {"curie_temperature_K": 0.38, "mean_field_temperature_K": 0.49, "curie_weiss_temperature_K": 0.49, "model_keeps_the_order": true, "magnon_bandwidth_meV": 0.12, "spin_wave_stiffness_meV_Å2": 0.4, "exchange_stiffness_pJ_per_m": 0.0, "mean_spins_with_what_they_induce_μB": {"Cr": 3.0}, "chief_couplings": [{"pair": "Cr–Cr", "distance_Å": 5.15, "neighbours": 6, "J_meV": 0.02}, {"pair": "Cr–Cr", "distance_Å": 5.23, "neighbours": 2, "J_meV": 0.01}, {"pair": "Cr–Cr", "distance_Å": 7.34, "neighbours": 12, "J_meV": 0.0}]}, "ground_state": {"method": "r²SCAN+U", "program": "dft", "energy_above_hull_meV_per_atom": 0, "magnetic_order": "ferromagnetic", "kind_of_order_is_decided_in_this_method": false}, "notes_on_the_results": {"notes": ["They are fitted to E = −Σ J e·e over pairs of unit vectors, so a positive J favours parallel spins. There are 5 couplings, out to 8.9 Å, which take in those of longer bonds. Of the couplings, 1 is too small to tell from none, and taken as none. The fit misses the energies by 0.00 meV per spin, where those energies span 0.09 meV per spin.", "All of one atom's couplings add up to: Cr +0.13 meV.", "In the model this order is stable against every small turn, so no spiral, canting or other order lies lower.", "The magnons are from linear spin-wave theory without anisotropy. Their stiffness is the geometric mean of three principal values that run from 0.28 to 0.48 meV Å².", "The remaining notes are on the crystal's structure and ground state.", "The magnetic order is undecided, since the lowest states are too close to rank with confidence.", "The gap depends on the order: in r²SCAN+U and on the same k-points, another state, with opposed spins and no net moment, has a gap that is 0.09 eV wider."]}, "run_times": {"this_property": ["r²SCAN+U single point, 6 runs (18 atoms, spin-polarised): from 12 s (48 k-points) to 23 s (36 k-points) on 4 vCPUs (Intel Xeon), summing to 1.8 min.", "r²SCAN+U single point, 10 runs (36 atoms, spin-polarised): from 8 s to 20 s (both of those: 18 k-points) on 16 vCPUs (Intel Xeon), summing to 2.4 min.", "UppASD, classical Heisenberg Monte Carlo temperature scan with the model's ground state and spin waves (1 spin and 10 couplings per cell, supercells of some thousands of spins): 17 s on 16 vCPUs (Intel Xeon).", "Together these used 50 vCPU-minutes."]}}